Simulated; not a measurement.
{"formula": "Rb2NaPuCl6", "space_group": "P2_1/c", "property": "magnetic ground state among collinear orders", "method": {"name": "r²SCAN+U (U = 1 eV on Pu)", "program": "dft", "known_error": "Our tests don't give its error for the magnetic order of a compound of Np or Pu, and it can choose the wrong order, or give one to a crystal that really has none."}, "notes": ["The moments are spins alone, and a site's is that within a sphere whose radius is about 0.4 of its atom's shortest bond.", "The values with spin–orbit coupling rest on a further run, with no atom moved and the spins started along c. All the others leave it out. A small change in an actinide's spin doesn't show that the coupling matters little.", "The moments on plutonium are the spins alone, without the orbital moment, which opposes the spin and is usually as large or larger. The real moments on plutonium, and their order, may be quite different, or they may vanish. With five 5f electrons plutonium's real moment is about 1 μB at most, and with six it is zero, so a larger spin here doesn't mean a larger real moment.", "With spin–orbit coupling a gap in r²SCAN+U is usually too narrow, so it needn't be nearer the real one than the gap without."], "caution": "Some of these results are doubtful; see the notes after them.", "values": {"magnetic_order": "ferromagnetic", "kind_of_order_is_decided_in_this_method": false, "net_moment_μB_per_formula_unit": 5.0, "magnetisation_T": 0.19, "site_moments_μB": {"Pu": 4.71}, "with_spin_orbit": {"sizes_of_spin_moments_μB": {"Pu": 4.54}, "net_spin_moment_μB_per_formula_unit": 4.85}, "without_it_on_the_same_k_points": {"sizes_of_spin_moments_μB": {"Pu": 4.71}, "net_spin_moment_μB_per_formula_unit": 5.0}, "list_of_orders": [{"order": "parallel spins", "energy_meV_per_magnetic_atom": 0}, {"order": "spins opposed in all of the Pu–Pu pairs at 7.45 Å and half at 7.55 Å", "energy_meV_per_magnetic_atom": 0.0}, {"order": "spins opposed in all of the Pu–Pu pairs at 7.45 Å and all at 7.55 Å", "energy_meV_per_magnetic_atom": 0.0}, {"order": "spins opposed in all of the Pu–Pu pairs at 7.45 Å and none at 7.55 Å", "energy_meV_per_magnetic_atom": 0.1}]}, "structure": {"cell": {"a": 7.45, "b": 7.747, "c": 12.971, "beta": 124.54}, "sites": [["Rb", "4e", 0.2319, 0.0602, 0.7492], ["Na", "2a", 0, 0, 0], ["Pu", "2d", 0.5, 0, 0.5], ["Cl", "4e", 0.1648, 0.1997, 0.4593], ["Cl", "4e", 0.2606, 0.7071, 0.4594], ["Cl", "4e", 0.3312, 0.0174, 0.252]], "relaxed_in": "r²SCAN+U (U = 1 eV on Pu)", "starting_structure": "a calculated one from the Alexandria database"}, "ground_state": {"method": "r²SCAN+U", "program": "dft", "energy_above_hull_meV_per_atom": 15}, "notes_on_the_results": {"notes": ["By their coarse meshes of k-points, the list's energies can be several meV off.", "The magnetic order is undecided, since the lowest states are too close to rank with confidence. One of them has opposed spins and no net moment, and the values are for another. The spins lie 7.4 Å or more apart and hardly couple, so they would be paramagnetic at all but the lowest temperatures.", "This is the lowest state found from six collinear starts. The list's distances and energies, per Pu, are from rougher runs with fewer k-points, on the structure relaxed from parallel spins. The list leaves out further states, from +0.1 up.", "The electrons with a U may settle in several states, and this is the lowest that a search found in this cell."]}}